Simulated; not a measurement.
{"formula": "Sr10Bi4O3", "space_group": "I4/mmm", "property": "surface energy and work function", "of": {"face": "(1 0 1)", "termination": "half a plane of SrO, with Sr at 0.34 Å, SrO at 0.68 Å and Sr at 1.07 Å beneath it as cut"}, "method": {"name": "r²SCAN+rVV10 on a slab", "program": "dft", "known_error": "In our r²SCAN tests, work functions were 0.2 eV too low on average and up to 0.7 (37 faces of 16 crystals), and five elements' mean surface energies within 21% of measurement; compounds' are untested."}, "notes": ["The surface stress is rough: in our test on one face of a metal, it went from 0.8 to 1.9 N/m with the mesh and the thickness.", "The cut leaves half of one plane on each side, and a face that ends in a whole plane can have very different values.", "The cut breaks 14.3 Sr–Bi (3.48 to 3.66 Å) and 4.1 Sr–O (2.53 to 2.61 Å) bonds per nm², for the two new faces together.", "The slab is bare and stoichiometric. A learned potential (PET-OMat) chose its cut and starting positions, from which r²SCAN+rVV10 relaxed it. A reconstruction may have been missed, and no other thickness was tried.", "The values leave out spin–orbit coupling."], "caution": "Some of these results are doubtful; see the notes after them.", "structure": {"cell": {"a": 5.062, "c": 38.423}, "sites": [["Sr", "4c", 0, 0.5, 0], ["Sr", "4e", 0, 0, 0.068], ["Sr", "4e", 0, 0, 0.2138], ["Sr", "8g", 0, 0.5, 0.1363], ["Bi", "4e", 0, 0, 0.3017], ["Bi", "4e", 0, 0, 0.4325], ["O", "2a", 0, 0, 0], ["O", "4e", 0, 0, 0.1329]], "relaxed_in": "r²SCAN+rVV10", "starting_structure": "a calculated one from the Alexandria database", "slab": {"atoms": 102, "thickness_A": 15.1, "surface_cell": {"a": 5.06, "b": 38.76, "gamma": 90.0}}}, "values": {"surface_energy_J_per_m2": 0.49, "work_function_eV": 2.79, "tensile_surface_stress_averaged_over_directions_N_per_m": 1.3, "outer_atoms_move_out_from_slab_middle_A": {"Sr": 0.19, "O": -0.19}}, "ground_state": {"method": "r²SCAN+rVV10", "program": "dft", "energy_above_hull_meV_per_atom": 78, "magnetic_order": "none"}, "notes_on_the_results": {"notes": ["Those differ slightly, which adds to the error of any difference between the runs, and can by itself fail a check.", "Another cut of this face gives 0.47 J/m², as the mean of its two sides."]}, "run_times": {"this_property": ["The learned potential PET-OMat, first guess at the structure, which DFT may not use (17 atoms): 16 s on 4 vCPUs (Intel Xeon).", "The learned potential PET-OMat, screening and relaxations of candidate slabs, 4 runs: from 2.2 min (at most 112 atoms, 1 face) to 7.5 min (at most 112 atoms, 12 faces) on 16 vCPUs (AMD EPYC), summing to 16 min.", "r²SCAN+rVV10 relaxation in a fixed cell (17 atoms, 64 k-points, cell with vacuum, 5 steps): 2.5 min on 4 vCPUs (Intel Xeon Platinum 8175M).", "r²SCAN+rVV10 relaxation in a fixed cell (51 atoms, 16 k-points, cell with vacuum, 6 steps): 14 min on 16 vCPUs (Intel Xeon).", "r²SCAN+rVV10 relaxation in a fixed cell, 3 runs (cell with vacuum): from 13 s (51 atoms, 16 k-points, 10 steps) to 18 s (102 atoms, 8 k-points, 11 steps) on one H100 GPU, summing to 46 s.", "r²SCAN+rVV10 single point, 4 runs (17 atoms): from 67 s (121 k-points, cell with vacuum) to 16 min (462 k-points) on 4 vCPUs, summing to 22 min.", "r²SCAN+rVV10 single point, 3 runs (cell with vacuum): from 2.5 min (51 atoms, 33 k-points) to 6.3 min (102 atoms, 22 k-points) on 16 vCPUs, summing to 12 min.", "r²SCAN+rVV10 single point, 3 runs: from 5 s (34 atoms, 286 k-points) to 11 s (102 atoms, 18 k-points, cell with vacuum) on one H100 GPU, summing to 22 s.", "r²SCAN+rVV10 relaxation in a fixed cell (17 atoms, 64 k-points, cell with vacuum, 6 steps): 5.8 min on 4 vCPUs (AMD EPYC 9R45).", "r²SCAN+rVV10 single point (17 atoms, 121 k-points, cell with vacuum): 2.7 min on 4 vCPUs (Intel Xeon 6975P-C).", "Together these used 13 vCPU-hours and 68 s of an H100.", "These runs were for 6 cuts of its faces together."]}}